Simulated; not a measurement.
{"material": "A free film of non-polar orthorhombic (Pbcn) ZrO2 with (111) faces, 5 layers of cations thick, at its crystal's own lattice, with 1 × (HF taken up) on each face of the cell", "series": ["A free film of non-polar orthorhombic (Pbcn) ZrO2 with (111) faces, 5 layers of cations thick, at its crystal's own lattice, with both faces ended alike. What changes is the ending.", "A free film of ZrO2 with faces that come from the fluorite cube's {111}, 5 layers of cations thick, at its crystal's own lattice, with 1 × (HF taken up) on each face of the cell. What changes is the phase and its face.", "A free film of a compound in the phase non-polar orthorhombic (Pbcn) with (111) faces, 5 layers of cations thick, at its crystal's own lattice, with 1 × (HF taken up) on each face of the cell. What changes is the compound."], "method": "Plane-wave PAW DFT in VASP 6.6.1, with static nuclei and a 600 eV cutoff, on a neutral periodic film of Zr20O40H2F2 with 14 Å of vacuum and a dipole correction. It was cut from the crystal's r²SCAN+rVV10 structure (indexed on a cell of 5.029, 5.615 and 5.183 Å at 90.0°, 90.0° and 90.0°), with a face of 7.222 × 7.538 Å at 117.7°. Energies are on a 1×2 k-mesh that is shifted off Γ. Levels are on a 2×2 one with Γ, which can miss a band's edge, and so are HSE06's energies, as differences from r²SCAN+rVV10's. One-shot HSE06 is HSE06's energy and levels on r²SCAN+rVV10's orbitals, without self-consistency. There is no vibrational energy, substrate or electrode. The learned potential PET-MAD, with an electrostatic term of ours, relaxed 423 arrangements of a face on 1 cut of the crystal, with the inside held, and then 48 whole films. It also relaxed 5 starts made from the forms that like films take at another thickness or strain, in a smaller cell or in a like compound. With steps from PET-MAD, r²SCAN+rVV10 relaxed 6 structures, and this is the lowest that keeps the phase. The others ended +0.10, +0.33, -0.83, -1.26 and -1.26 eV from it. No larger cell was searched, and no other phase unless this film or a like one fell into it. Every atom was free, with no symmetry. The other functionals' values are single points on that structure and on its crystal's. By our own marks, a film keeps its phase if at most a twentieth of its middle layers' bonds break, as few are new, and as vectors they lie within 0.35 Å of the crystal's on average. A bond that moves by over 1.2 Å counts as broken.", "known_errors": ["We have no measured energy for this sort of ending.", "The crystals' ionisation energies in HSE06, one-shot or self-consistent, against 9 from photoemission on oxides and GaN: 7% off on average (our mark is 10%), and 3 are too large in size; the changes between them are 71% off (mark 50%), and 24 of 27 go the right way. This missed our marks.", "A search with twice the effort, from another seed, found a lower form, by over 0.02 J/m², in 3 of 34 films with an ending or moved ions that keep their phase. The largest gain was 0.09 J/m², or 8% of their mean surface energy.", "The records give the forms so found, but a film with no such start may have missed as much.", "With hydrogen on the faces, the levels depend on which of several nearly tied arrangements is lowest. In 33 of our first 94 watered films with several forms, those within 0.1 eV of each other differed by over 0.5 eV in the vacuum's step, and by up to 1.9 eV, or 30% of an ionisation energy.", "In PBEsol, Quantum ESPRESSO's energies for each area differ from VASP's by 1.1% on average, in 82 of our bare films.", "On average over the 319 of our bare ZrO2 films that had both, one-shot HSE06 differs from self-consistent HSE06 by 0.2% in the energy for each area, +0.05 eV (+0.6%) in the ionisation energy and +0.12 eV (+2.4%) in the gap."], "doubts": ["Some of these results are doubtful; see the notes after them."], "thickness_at_the_crystal's_density_nm": 1.52, "r²SCAN+rVV10_phase": "Of the 42 bonds that its middle has as cut, it has broken 0, and it has made 1 new. As vectors they lie 0.23 Å from the crystal's. The coordination there is 6.0. So it keeps its phase. It is only metastable, as another film that was found lies 1.26 eV a cell (63 meV per cation) lower in r²SCAN+rVV10, at the same lattice. Of the 42 bonds that that one's middle has as cut, it has broken 0, and it has made 6 new. As vectors they lie 0.57 Å from the crystal's. The coordination there is 6.7. So it has left its phase, as it was cut. Of the compound's crystals that we calculated, each turned and strained to fit, the nearest to its middle is monoclinic (P2₁/c), with the atoms a root-mean-square 0.06 Å off, and the next is polar orthorhombic (Pca2₁), at 0.42 Å.", "energies": {"about": "The film's energy over that of its crystal and the gases, for the area of its two faces, so it's their mean. The cell takes up 2 HF, as free molecules at 0 K.", "surface_energy_J_per_m2": {"r²SCAN+rVV10": 0.68, "r²SCAN": 0.542, "PBEsol": 0.472, "LDA": 0.513, "one-shot HSE06": 0.565, "spread_as_percent_of_the_main_value": 31}, "the_compound's_usual_phase": "monoclinic (P2₁/c)", "the_film's_energy_over_that_phase's_crystal_and_the_gases_meV_per_cation": {"r²SCAN+rVV10": 347.0, "r²SCAN": 288.9, "PBEsol": 301.6, "LDA": 352.5, "one-shot HSE06": 278.6}, "its_own_crystal's_part_of_that_meV_per_cation": {"r²SCAN+rVV10": 142.5, "r²SCAN": 125.9, "PBEsol": 159.5, "LDA": 198.1, "one-shot HSE06": 108.6}, "coverage": "2.07 × (HF taken up) per nm²", "energy_of_the_change_from_the_bare_film_eV": {"for": "each (HF taken up)", "r²SCAN+rVV10": -2.571, "r²SCAN": -2.349, "PBEsol": -2.312, "LDA": -2.83, "one-shot HSE06": -1.969, "methods_agree_on_the_sign": "yes"}}, "r²SCAN+rVV10_stress": {"about": "The film's stress beyond its crystal's, as the mean of its two faces. It's positive where a face would shrink, and x is along the cell's first axis.", "surface_stress_N_per_m": {"xx": 4.05, "yy": 3.23, "xy": -1.35}}, "levels_eV": {"the_top's_vacuum_over_the_bottom's": {"r²SCAN+rVV10": 0.55, "r²SCAN": 0.55, "PBEsol": 0.52, "LDA": 0.53}, "about_the_edges": "Against the vacuum beside each face. The film's own edges are its last filled and first empty levels, wherever in the film they lie. The crystal's edges are those of the bulk, placed by the mean potential at the middle layers' cations, so they leave out surface states and confinement.", "the_film's_own_edges": {"r²SCAN+rVV10": {"top": {"ionisation_energy": 7.35, "electron_affinity": 3.08}, "bottom": {"ionisation_energy": 6.8, "electron_affinity": 2.52}, "gap": 4.27}, "one-shot HSE06": {"top": {"ionisation_energy": 8.13, "electron_affinity": 2.6}, "bottom": {"ionisation_energy": 7.58, "electron_affinity": 2.04}, "gap": 5.54}}, "the_crystal's_edges": {"r²SCAN+rVV10": {"top": {"ionisation_energy": 7.86, "electron_affinity": 2.78}, "bottom": {"ionisation_energy": 7.3, "electron_affinity": 2.22}, "gap": 5.08}, "one-shot HSE06": {"top": {"ionisation_energy": 8.61, "electron_affinity": 2.27}, "bottom": {"ionisation_energy": 8.06, "electron_affinity": 1.72}, "gap": 6.34}}, "change_in_the_crystal's_ionisation_energy_from_the_bare_film_as_the_faces'_mean": {"r²SCAN+rVV10": 0.05, "one-shot HSE06": 0.05, "methods_agree_on_the_sign": "too close to tell"}}, "r²SCAN+rVV10_structure": {"about": "Coordinations are Hoppe's effective ones, with their weighted bond lengths. An anion's charge is Bader's, with its hydrogens'. A face's anions are those down to 1.2 Å under its outer layer of cations.", "space_group_within_0.05_A": "P1", "its_cut_leaves_two_like_faces": true, "the_crystal": {"coordination": 5.7, "bond_A": 2.096, "bader_charge_e": 2.69, "anions": ["8 O on 3 cations at 2.11 Å, -1.35 e"]}, "layers_of_cations_from_the_top": {"coordination": [5.7, 6.1, 6.0, 5.7, 5.3], "bond_A": [2.123, 2.127, 2.121, 2.105, 2.086], "bader_charge_e": [2.67, 2.68, 2.68, 2.68, 2.67]}, "spacings_between_them_A": [2.851, 2.903, 2.963, 3.077], "their_changes_from_the_crystal's_percent": [-6.1, -4.4, -2.4, 1.4], "each_face's_anions_and_any_foreign_ones_inside": {"top": ["1 F on 1 cation at 1.98 Å, -0.74 e", "1 O on 2 cations at 2.02 Å, -1.27 e", "4 O on 3 cations at 2.15 Å, -1.32 e", "2 O on 4 cations at 2.24 Å, -1.35 e", "1 OH on 2 cations at 2.19 Å, -0.69 e"], "bottom": ["1 F on 2 cations at 2.19 Å, -0.79 e", "2 O on 2 cations at 2.00 Å, -1.28 e", "5 O on 3 cations at 2.13 Å, -1.34 e", "1 OH on 2 cations at 2.24 Å, -0.68 e"]}, "cell_A": [[7.222, 0.0, 0.0], [-3.502, 6.675, 0.0], [0.0, 0.0, 29.6]], "fractional_positions": {"F": "0.7414 0.7161 0.7638; 0.9791 0.2140 0.2597", "H": "0.0013 0.8799 0.7574; 0.5789 0.3594 0.2362", "O": "0.1266 0.9500 0.7388; 0.9517 0.2849 0.7299; 0.4937 0.8740 0.7258; 0.4927 0.3412 0.7156; 0.2995 0.5330 0.6831; 0.8809 0.6313 0.6818; 0.8160 0.9796 0.6743; 0.3423 0.0126 0.6655; 0.7503 0.2703 0.6396; 0.1621 0.2116 0.6335; 0.6101 0.6422 0.6271; 0.1541 0.6746 0.6192; 0.9723 0.8764 0.5849; 0.5348 0.9562 0.5825; 0.4583 0.3144 0.5765; 0.0023 0.3170 0.5706; 0.4034 0.5990 0.5395; 0.8230 0.5403 0.5394; 0.2680 0.9682 0.5263; 0.8079 0.9896 0.5173; 0.6330 0.2035 0.4925; 0.1948 0.2764 0.4834; 0.1063 0.6273 0.4796; 0.6645 0.6304 0.4699; 0.4790 0.8744 0.4400; 0.0566 0.9141 0.4393; 0.9093 0.2628 0.4294; 0.4666 0.2939 0.4174; 0.2904 0.5224 0.4008; 0.8648 0.5772 0.3810; 0.7468 0.9212 0.3751; 0.3164 0.9286 0.3663; 0.1207 0.2088 0.3416; 0.5423 0.5228 0.3352; 0.7094 0.2134 0.3332; 0.9538 0.8138 0.2997; 0.1275 0.5719 0.2977; 0.5351 0.8588 0.2805; 0.3128 0.1430 0.2701; 0.6201 0.4786 0.2542", "Zr": "0.6587 0.1696 0.7044; 0.1610 0.2080 0.7027; 0.6239 0.6766 0.7022; 0.1921 0.7444 0.6940; 0.8202 0.5400 0.6099; 0.8273 0.0469 0.6059; 0.3047 0.4982 0.6044; 0.2926 0.0225 0.5977; 0.4856 0.8714 0.5094; 0.4873 0.3738 0.5067; 0.9581 0.8175 0.5066; 0.9483 0.3329 0.5029; 0.1495 0.6965 0.4125; 0.1436 0.1930 0.4104; 0.6070 0.6373 0.4017; 0.6206 0.1328 0.4007; 0.8154 0.5057 0.3105; 0.8168 0.9959 0.3080; 0.2868 0.8982 0.2990; 0.3038 0.3939 0.2919"}}, "notes_on_the_results": {"doubts": ["ZrO2's free Pbcn crystal isn't quite a minimum in r²SCAN+rVV10. ", "Any faces with which it leaves its phase are passed over, so its faces needn't be those that it has at other thicknesses.", "The bare film that its change counts from is only metastable, 0.29 J/m² over one that has left the phase, in r²SCAN+rVV10.", "No barrier towards the lower film was calculated, so this one may only rest on a shoulder on the way there."]}, "run_times": ["a crystal's r²SCAN+rVV10 relaxation in VASP, with steps from PET-MAD, 10 runs (12 to 24 atoms): 274 to 1,537 s each on 16 vCPUs (AMD EPYC, Intel Xeon).", "a search of the faces with the learned potential PET-MAD, 5 runs (60 to 64 atoms): 202 to 392 s each on 16 vCPUs (AMD EPYC, Intel Xeon).", "a film's r²SCAN+rVV10 relaxation in VASP, with steps from PET-MAD, 21 runs (60 to 64 atoms): 503 to 2,918 s each on 16 vCPUs (AMD EPYC, Intel Xeon).", "relaxations with the learned potential PET-MAD, 6 runs (60 to 64 atoms): 56 to 137 s each on 8 vCPUs (AMD EPYC, Intel Xeon).", "a film's single points in VASP, in r²SCAN+rVV10, r²SCAN, PBEsol and the LDA, with Bader's charges by critic2, 2 runs (60 to 64 atoms): 1,173 to 1,329 s each on 16 vCPUs (AMD EPYC, Intel Xeon).", "a film's one-shot HSE06 single point in VASP, after one in r²SCAN+rVV10 (64 atoms): 1,135 s on 32 vCPUs (AMD EPYC).", "a crystal's single points in VASP, in r²SCAN+rVV10, r²SCAN, PBEsol and the LDA, with Bader's charges by critic2 (12 atoms): 238 s on 8 vCPUs (AMD EPYC).", "a crystal's one-shot HSE06 single point in VASP, after one in r²SCAN+rVV10, 3 runs (12 atoms): 197 to 278 s each on 8 vCPUs (AMD EPYC).", "a crystal's single points in VASP, in r²SCAN+rVV10, r²SCAN, PBEsol and the LDA, with Bader's charges by critic2, 2 runs (12 atoms): 179 to 256 s each on 16 vCPUs (AMD EPYC).", "a film's one-shot HSE06 single point in VASP, after one in r²SCAN+rVV10 (60 atoms): 1,623 s on 16 vCPUs (AMD EPYC).", "a crystal's r²SCAN+rVV10 relaxation in VASP, with steps from PET-MAD, 2 runs (12 atoms): 330 to 446 s each on 8 vCPUs (Intel Xeon).", "a molecule's r²SCAN+rVV10 relaxation in VASP, and its single points in the other functionals (2 atoms): 496 s on 16 vCPUs (AMD EPYC)."]}